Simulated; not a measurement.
{"formula": "CaGa4O7", "space_group": "C2/c", "property": "electric field gradients and quadrupole couplings", "method": {"name": "r²SCAN", "program": "dft", "known_error": "In our tests on 74 crystals, 83 quadrupole couplings of various elements lay typically 10% from the measured ones, and within 25% four times in five, though small ones can be far off."}, "notes": ["The gradients are for atoms at rest. Vzz is the tensor's principal value of largest size. A coupling is the size of eQVzz/h, for the isotope's tabulated quadrupole moment Q (Stone, IAEA, INDC(NDS)-0833, 2021). A site's number counts its element's sites in the structure's order.", "The remaining notes are on the crystal's structure and ground state.", "The gap in r²SCAN is typically 20 to 30% too narrow, by our tests."], "caution": "Some of these results are doubtful; see the notes after them.", "structure": {"cell": {"a": 13.112, "b": 9.119, "c": 5.617, "beta": 104.76}, "sites": [["Ca", "4e", 0, 0.2067, 0.25], ["Ga", "8f", 0.121, 0.4365, 0.7447], ["Ga", "8f", 0.16, 0.0853, 0.8135], ["O", "4e", 0, 0.4641, 0.25], ["O", "8f", 0.1136, 0.2499, 0.6355], ["O", "8f", 0.1141, 0.0659, 0.0936], ["O", "8f", 0.1929, 0.4384, 0.08]], "relaxed_in": "r²SCAN", "starting_structure": "a measured one from the Crystallography Open Database"}, "values": {"sites": {"Ca": {"Vzz_1e21_V_per_m2": -2.22, "asymmetry": 0.25, "isotope": "43Ca", "quadrupole_coupling_size_MHz": 2.19, "highest_NQR_line_MHz": 0.466}, "Ga1": {"Vzz_1e21_V_per_m2": -6.31, "asymmetry": 0.54, "Vzz_axis": "at 19° to its shortest bond (to O)", "isotope": "69Ga", "quadrupole_coupling_size_MHz": 26.1, "highest_NQR_line_MHz": 13.7}, "Ga2": {"Vzz_1e21_V_per_m2": 4.72, "asymmetry": 0.67, "Vzz_axis": "at 90° to its shortest bond (to O)", "isotope": "69Ga", "quadrupole_coupling_size_MHz": 19.5, "highest_NQR_line_MHz": 10.5}, "O1": {"Vzz_1e21_V_per_m2": -7.15, "asymmetry": 0.98, "isotope": "17O", "quadrupole_coupling_size_MHz": 4.42, "highest_NQR_line_MHz": 1.17}, "O2": {"Vzz_1e21_V_per_m2": 8.14, "asymmetry": 0.62, "isotope": "17O", "quadrupole_coupling_size_MHz": 5.04, "highest_NQR_line_MHz": 1.42}, "O3": {"Vzz_1e21_V_per_m2": 7.83, "asymmetry": 0.7, "isotope": "17O", "quadrupole_coupling_size_MHz": 4.84, "highest_NQR_line_MHz": 1.35}, "O4": {"Vzz_1e21_V_per_m2": -8.14, "asymmetry": 0.17, "isotope": "17O", "quadrupole_coupling_size_MHz": 5.04, "highest_NQR_line_MHz": 1.5}}}, "ground_state": {"method": "r²SCAN", "program": "dft", "energy_above_hull_meV_per_atom": 0, "magnetic_order": "none"}, "notes_on_the_results": {"notes": ["By Löwdin's projections, Ga1's p orbital along the axis of Vzz holds 0.43 electrons, and the two across it 0.40 each on average; Ga2's p orbital along the axis of Vzz holds 0.41 electrons, and the two across it 0.42 each on average. These counts move charge from anions to cations, so they compare only between sites with like neighbours, and to about 0.03 electron. So small an imbalance says little about the gradient.", "Where the asymmetry is near 1, Vzz's sign and axis say little."]}, "run_times": {"this_property": ["r²SCAN single point with electric field gradients (24 atoms, 135 k-points): 6 s on 16 vCPUs (AMD EPYC).", "r²SCAN single point (24 atoms, 135 k-points): 13 s on 16 vCPUs (AMD EPYC).", "Together these used 5.1 vCPU-minutes."]}}